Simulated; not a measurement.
{"fragment": "Nb(CH3)2Cl", "formula": "NbC2H6Cl", "face": "NbSi₂(10-12)", "about": "Part of a network of reactions for the thermal atomic layer deposition of NbSi2 on itself. The slab was cut from the crystal at rev-vdW-DF2's lattice (a = 4.810, c = 6.607 Å), and is 7.6 Å thick, with its lowest 52% of atoms held and Si outermost. In rev-vdW-DF2 it had the lowest surface energy, by only 1 to 3%, of 24 endings of 6 low-index faces that aren't polar, each in its smallest cell, at chemical potentials midway between those of the film's equilibria with its two neighbouring solids. In rev-vdW-DF2's tests of this slab with Cl, CO and an adatom, a finer k-mesh than the energies' moved an energy of adsorption by up to 0.006 eV (0.5%), a wider cell (where the site was the same) by 0.01 eV (1.0%), and more held layers by 0.03 eV (2.5%), where the percentages are of those energies' mean size.", "method": "Plane-wave PAW DFT. rev-vdW-DF2 made the structures and vibrations, from starts that learned potentials proposed, and r²SCAN+rVV10, optB88-vdW and RPBE are single points on those structures. optB88-vdW is close kin to rev-vdW-DF2, so their agreement shows little, and RPBE has no dispersion, so it binds large fragments too weakly. A star marks what is adsorbed. Each fragment is alone in its cell on a clean face, where a film that grows is crowded and rough. Energies are electronic, with no zero-point energy unless they say so. The slab is Nb27Si60, with its lowest 45 atoms held, in a cell of 1.53 nm² by 25 Å, with a dipole correction. Its k-mesh is 2×2 shifted for structures and 3×3 shifted for energies, which are extrapolated from a Gaussian smearing of 0.2 eV. Each energy had a search for lower electronic states. rev-vdW-DF2's also tested for a magnet, and the other methods have spin only where it found one. Free molecules and solids were relaxed in rev-vdW-DF2 too, in cells and meshes of their own, and each method has one cutoff for them and the slab. Atoms count as bonded within 1.22 times the sum of their covalent radii plus 0.1 Å, and hollows of different stacking aren't told apart. Wavenumbers are with the slab held still, so by the reduced mass the stretch of a bond to one of its atoms is too low, by up to about half where that atom is much the lighter.", "search": "The learned potential PET-MAD relaxed 112 starts, which were made by docking it at random sites. It then tried 64 changes to the lowest. Another learned potential relaxed 144 more starts. DFT relaxed 5 of the proposed structures.", "known_errors": ["Against 9 binding energies of H, O and small molecules on Ru, Rh and Ir, derived from measurements, the mean absolute error was 0.33 eV (29% of the mean size) in rev-vdW-DF2, 0.49 (43%) in r²SCAN+rVV10, 0.33 (29%) in optB88-vdW and 0.29 (25%) in RPBE. In rev-vdW-DF2, all of them were too strong. RPBE's error is mostly that of NH₃ and two alkanes, which it binds too weakly or not at all. In rev-vdW-DF2, 7 differences between them of over 0.2 eV (0.61 on average) were 25% off, and 100% had the right sign. So rev-vdW-DF2 missed our pass mark (0.2 eV and 25%, with differences under 50% off and 85% right in sign). Trends between faces are barely tested. No measured case had a halogen, a precursor or a large ligand, or was on Mo or a compound.", "In all 26 whole reactions that were checked against tabulated enthalpies (of metal halides, carbonyls and RuO₄), all four methods put the way from the gaseous precursor to the film too far uphill, by a mean 1.6 to 1.9 eV a molecule (47% to 57% of the mean size). Their spread doesn't show this error, and how it's shared among the steps is unknown.", "A random 75 early fragments were searched again, about three times as hard and from another seed. In rev-vdW-DF2 that found a state over 0.1 eV lower (3% of a mean formation energy) in 6 of them, by at most 0.8 eV. The larger ones among them had had about 50 to 65 starts on PET-MAD, where later ones have 112."], "first_starts_that_became_something_else_on_PET-MAD": {"Nb(CH3)Cl* + CH3*": 13, "NbCl* + 2 CH3*": 2}, "formation_energy_eV": {"reaction": "Nb(solid) + 2 CH4(g) + HCl(g) → Nb(CH3)2Cl* + 1.5 H2(g)", "rev-vdW-DF2": -0.82, "r²SCAN+rVV10": -1.16, "optB88-vdW": -0.88, "RPBE": 0.23, "range": "1.39 eV, 180% of their mean size (0.34 eV without RPBE)", "signs": "differ, but only by RPBE's"}, "in_rev-vdW-DF2": {"bonded": "Nb to 2 Nb and 4 Si; C to 1 Nb; Cl to 1 Nb", "bonds_to_the_slab_Å": {"Nb1–Si(s)": [2.6, 2.6, 2.64, 2.89], "Nb1–Nb(s)": [2.95, 3.41], "C6–Nb(s)": [2.57], "Cl10–Nb(s)": [2.6]}, "own_bonds_Å": {"Nb1–C2": 2.22, "Nb1–C6": 2.26, "Nb1–Cl10": 2.5}, "bader_charge_e": -0.11, "bader_charges_e": {"Nb1": 1.39, "C2": -0.41, "C6": -0.47, "Cl10": -0.62}, "work_function_eV": {"clean": 4.98, "with_it": 4.84}, "d_band_centre_of_the_bonded_atoms_when_clean_eV": 0.64, "largest_move_of_a_slab_atom_Å": 0.94, "wavenumbers_cm-1": "70 79 104 141 160 180 188 196 208 260 280 295 425 457 501 561 572 682 1114 1200 1325 1367 1375 1383 2750 2888 2902 2974 3007 3018", "poses_and_their_eV_above_it_on_the_structures_mesh": [["Nb to 2 Nb and 4 Si; C to 1 Nb; Cl to 1 Nb", 0.0], ["Nb to 2 Nb and 4 Si; C to 1 Nb; H to 1 Nb; Cl to 1 Nb", 0.0], ["Nb to 2 Nb and 4 Si; C to 1 Nb (×2); H to 1 Nb (×2)", 0.06], ["Nb to 2 Nb and 4 Si; C to 1 Nb; H to 1 Nb; Cl to 1 Nb", 0.46], ["Nb to 3 Nb and 3 Si; C to 1 Nb; Cl to 1 Nb", 0.58]], "structure_Å": "Nb1 0.00 0.00 1.06; C2 1.03 -0.66 2.91; H3 0.35 -0.44 3.76; H4 2.00 -0.18 3.11; H5 1.17 -1.75 2.88; C6 0.33 2.07 1.90; H7 1.25 2.10 2.51; H8 0.19 3.10 1.49; H9 -0.56 1.97 2.56; Cl10 -1.84 -1.53 1.78; Si(s) -0.27 -0.21 -1.52; Nb(s) -2.70 -1.20 -0.64; Nb(s) 0.49 2.36 -0.64; Si(s) 1.56 -1.80 -0.57; Si(s) 2.32 0.55 -0.07; Si(s) -1.97 1.29 -0.04"}, "doubts": ["Some of these results are doubtful; see the notes after them."], "notes_on_the_results": {"doubts": ["It moves distant atoms of the slab by up to 0.94 Å, so its energy may include a change of the face itself."]}, "run_times": ["a search for a fragment's poses with the learned potential PET-MAD (97 atoms): 822 s on 16 vCPUs (AMD EPYC).", "relaxations with a learned potential, and not DFT (97 atoms): 26 s on one shared H100.", "rev-vdW-DF2 relaxation of a slab, 6 runs (87 to 97 atoms): 33 to 206 s each on 16 vCPUs (AMD EPYC, Intel Xeon).", "rev-vdW-DF2 single point on a slab, with a search for lower electronic states, 4 runs (87 to 97 atoms): 16 to 323 s each on 16 vCPUs (AMD EPYC, Intel Xeon).", "r²SCAN+rVV10 single point on a slab, with a search for lower electronic states, 2 runs (87 to 97 atoms): 89 to 218 s each on 16 vCPUs (AMD EPYC, Intel Xeon).", "optB88-vdW single point on a slab, with a search for lower electronic states, 2 runs (87 to 97 atoms): 44 to 48 s each on 16 vCPUs (AMD EPYC).", "RPBE single point on a slab, with a search for lower electronic states, 2 runs (87 to 97 atoms): 24 to 105 s each on 16 vCPUs (AMD EPYC, Intel Xeon).", "rev-vdW-DF2 force constants of an adsorbate by finite differences in the DFT code, 2 runs (97 atoms): 434 to 702 s each on 16 vCPUs (AMD EPYC)."]}